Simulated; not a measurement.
{"formula": "LaZrF7", "space_group": "P2_1", "property": "electronic permittivity and Born charges", "method": {"name": "HSE06 perturbation theory, with the ions held, on the structure from r²SCAN", "program": "dft", "known_error": "In our tests of HSE06 on 19 crystals without moments, the electronic permittivity was typically 2% from the measured one, and at worst 35% too low."}, "notes": ["The indices and the reflectance, at normal incidence, hold well below the gap and above the vibrations, and the polarisability is by Clausius and Mossotti's relation. A single permittivity is a mean over directions, and the single index and the reflectance follow from the mean electronic permittivity. The principal indices are listed lowest first, and the birefringence is their spread.", "Tensors have x along a and y in the plane of a and b, and a Born tensor is that of the atom at its site's listed position, with a row for each direction of the field. An element's sites are numbered in the structure's order.", "The structure's stability wasn't tested in HSE06.", "The remaining notes are on the crystal's structure and ground state.", "The gap of a halide in r²SCAN is typically 25 to 35% too narrow, by our tests."], "values": {"electronic_permittivity": 2.13, "refractive_index": 1.46, "principal_refractive_indices": [1.455, 1.456, 1.464], "birefringence": 0.009, "reflectance_below_the_gap": 0.035, "electronic_polarisability_Å3_per_formula_unit": 10.2, "electronic_permittivity_tensor": [[2.12, 0, -0.01], [0, 2.12, 0], [-0.01, 0, 2.14]], "born_charges_e": [{"site": "La", "mean": 4.16, "tensor": [[4.06, -0.05, 0.06], [-0.11, 4.15, -0.07], [0.01, 0.09, 4.28]]}, {"site": "Zr", "mean": 4.77, "tensor": [[4.83, -0.02, -0.13], [0.04, 4.69, -0.01], [-0.07, 0.04, 4.78]]}, {"site": "F1", "mean": -1.25, "tensor": [[-1.56, -0.89, 0.13], [-0.94, -1.49, 0.1], [0.13, 0.11, -0.71]]}, {"site": "F2", "mean": -1.27, "tensor": [[-0.87, -0.34, -0.33], [-0.35, -1.49, -0.75], [-0.3, -0.68, -1.45]]}, {"site": "F3", "mean": -1.26, "tensor": [[-1.52, 0.91, 0.15], [0.89, -1.54, -0.09], [0.15, -0.09, -0.72]]}, {"site": "F4", "mean": -1.33, "tensor": [[-0.65, 0.01, 0.07], [0, -0.63, -0.05], [0.06, -0.04, -2.72]]}, {"site": "F5", "mean": -1.21, "tensor": [[-0.9, -0.01, 0.46], [-0.01, -0.64, 0], [0.42, -0.02, -2.08]]}, {"site": "F6", "mean": -1.31, "tensor": [[-1.73, 1.0, -0.2], [0.98, -1.52, 0.17], [-0.2, 0.18, -0.69]]}, {"site": "F7", "mean": -1.29, "tensor": [[-1.66, -0.95, -0.2], [-0.99, -1.54, -0.19], [-0.2, -0.19, -0.69]]}]}, "structure": {"cell": {"a": 6.36, "b": 5.91, "c": 8.548, "beta": 102.51}, "sites": [["La", "2a", 0.1581, 0, 0.1877], ["Zr", "2a", 0.3103, 0.0101, 0.7234], ["F", "2a", 0.0711, 0.7832, 0.7127], ["F", "2a", 0.0617, 0.6778, 0.0288], ["F", "2a", 0.1028, 0.2722, 0.7074], ["F", "2a", 0.2636, 1.0009, 0.4834], ["F", "2a", 0.3536, 0.019, 0.9637], ["F", "2a", 0.4579, 0.7449, 0.2696], ["F", "2a", 0.4552, 0.2734, 0.2564]], "relaxed_in": "r²SCAN", "starting_structure": "a calculated one from the Materials Project"}, "ground_state": {"method": "r²SCAN", "program": "dft", "energy_above_hull_meV_per_atom": 33, "magnetic_order": "none"}, "run_times": {"this_property": ["HSE06 single point (18 atoms, 12 k-points): 12 s on 16 vCPUs (AMD EPYC).", "HSE06 DFPT permittivity and Born charges with their ground state (18 atoms, 12 k-points, further k-points of its own for the field's response): 46 s on 16 vCPUs (AMD EPYC).", "Together these used 15 vCPU-minutes."]}}